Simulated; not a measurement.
{"formula": "Cr2Ni3Pt3", "space_group": "Pmmm", "property": "plasma frequency and Fermi velocity", "method": {"name": "r²SCAN", "program": "The DFT code and BoltzTraP2 26.3.1", "known_error": "In our tests on 28 metals, its plasma frequencies missed the measured ones by 13% in the median and were mostly too high, most of all in the magnets Fe and FeSn, at 1.7 and 2.6 times the measured."}, "notes": ["BoltzTraP2 interpolated the bands from 5814 irreducible k-points. The sums over the Fermi surface are at 300 K, without spin–orbit coupling. The plasma frequency is Drude's, unscreened. All electrons are taken to have one mean free path λ, which isn't calculated. Correlations that make electrons heavier are left out.", "These are the figures of the magnetic order that is given, and can change much with that order.", "The remaining notes are on the crystal's structure and ground state.", "r²SCAN puts the magnetic metals Cr, Fe and Co too low in energy beside many of their compounds, so one that has been made can seem unstable, most of all where that element is among its competing phases.", "r²SCAN can give a metal moments that are too large, or that the real one lacks, and can choose the wrong order."], "caution": "The crystal's structure or ground state is in some doubt; see the notes after the results.", "structure": {"cell": {"a": 3.759, "b": 3.794, "c": 7.338}, "sites": [["Cr", "2q", 0, 0, 0.2443], ["Ni", "1b", 0.5, 0, 0], ["Ni", "2t", 0.5, 0.5, 0.2432], ["Pt", "1d", 0.5, 0, 0.5], ["Pt", "1e", 0, 0.5, 0], ["Pt", "1g", 0, 0.5, 0.5]], "relaxed_in": "r²SCAN", "starting_structure": "a calculated one from the Alexandria database"}, "values": {"plasma_frequency_eV": 4.36, "rms_fermi_velocity_1e5_m_per_s": 2.88, "resistivity_times_mean_free_path_1e-16_ohm_m2": 9.14, "lowest_plasma_frequency_eV": 3.64, "highest_plasma_frequency_eV": 4.72, "resistivity_times_mean_free_path_along_best_axis_1e-16_ohm_m2": 7.94, "resistivity_times_mean_free_path_along_worst_axis_1e-16_ohm_m2": 11.8, "spin_polarisation_of_current_percent": 45}, "ground_state": {"method": "r²SCAN", "program": "dft", "energy_above_hull_meV_per_atom": 79, "magnetic_order": "ferrimagnetic", "kind_of_order_is_decided_in_this_method": false}, "notes_on_the_results": {"notes": ["The plasma frequency is 4.72 eV along a, 4.63 along b and 3.64 along c, with a root mean square of 4.36.", "The resistivity times λ is 7.94 × 10⁻¹⁶ Ω m² along a, 8.53 along b and 11.8 along c, with a harmonic mean of 9.14.", "The mean plasma frequency is 3.72 eV for the majority spin and 2.28 eV for the minority spin, which add in squares. In these sums the two spins have 1.09 and 0.06 states per eV and atom, with root-mean-square velocities of 2.52 and 6.81 × 10⁵ m/s. With one relaxation time, the current's spin polarisation is 45%, in favour of the majority spin.", "The remaining notes are on the crystal's structure and ground state.", "The magnetic order is undecided, since the lowest states are too close to rank with confidence."]}, "run_times": {"this_property": ["r²SCAN single point with band energies, 25 runs (8 atoms, 1,000 k-points, spin-polarised): from 18 s (bands at 484 k-points) to 31 s (bands at 336 k-points) on 16 vCPUs (AMD EPYC), summing to 11 min.", "BoltzTraP2, band interpolation and Boltzmann transport, 4 runs (8 atoms): from 13 s (21 bands, 132 irreducible k-points) to 50 s (22 bands, 2,184 irreducible k-points) on 4 vCPUs (AMD EPYC), summing to 99 s.", "BoltzTraP2, band interpolation and Boltzmann transport (8 atoms, 22 bands, 5,814 irreducible k-points): 2.0 min on 32 vCPUs (AMD EPYC).", "Together these used 4.0 vCPU-hours."]}}